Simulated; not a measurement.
{"formula": "Ag2CuPt2O6", "space_group": "C2/m", "property": "electric field gradients and quadrupole couplings", "method": {"name": "r²SCAN+U (U = 3 eV on Cu)", "program": "dft", "known_error": "In our tests on 74 crystals, none a known magnet or with a U, 83 quadrupole couplings lay typically 10% from the measured ones, but small ones can be far off, and in four salts with nearly degenerate d orbitals Fe's Mössbauer splittings were mostly 1.6 to 3 times too large."}, "notes": ["The gradients are for atoms at rest. Vzz is the tensor's principal value of largest size. A coupling is the size of eQVzz/h, for the isotope's tabulated quadrupole moment Q (Stone, IAEA, INDC(NDS)-0833, 2021). A site's number counts its element's sites in the structure's order.", "Spin–orbit coupling is left out, which can move the gradients at and beside Pt. In our tests it moved some heavy elements' by next to nothing, and Bi's in Bi₂Se₃ by over half.", "The gradients are those of the magnetic state, whose order, uneven filling of the orbitals or slight distortion can give a site a gradient or an asymmetry that the structure's symmetry forbids. Where it makes a site's atoms differ, the largest is given. An NQR line leaves out the hyperfine field of that order, which would split it.", "The remaining notes are on the crystal's structure and ground state.", "In our tests on ten oxides and oxychlorides of divalent Cu, the gap in r²SCAN with a U missed measured ones by 0.4 eV on average, and was from 1.0 too narrow to 0.4 too wide.", "r²SCAN+U can choose the wrong magnetic order, or give one to a crystal that really has none.", "Where Cu is beyond divalent, the gap and the moments can be false: r²SCAN with a U gave both to LaCuO₃, whose films are paramagnetic metals (Wang et al., arXiv:2504.07369, 2025)."], "caution": "Some of these results are doubtful; see the notes after them.", "values": {"sites": {"Ag": {"Vzz_1e21_V_per_m2": -18.1, "asymmetry": 0.0}, "Cu": {"Vzz_1e21_V_per_m2": 23.8, "asymmetry": 0.12, "Vzz_axis": "towards a neighbouring O", "isotope": "63Cu", "quadrupole_coupling_size_MHz": 126, "highest_NQR_line_MHz": 63.4}, "Pt": {"Vzz_1e21_V_per_m2": null}, "O1": {"Vzz_1e21_V_per_m2": -10.2, "asymmetry": 0.59, "isotope": "17O", "quadrupole_coupling_size_MHz": 6.31, "highest_NQR_line_MHz": 1.78}, "O2": {"Vzz_1e21_V_per_m2": -9.39, "asymmetry": 0.3, "isotope": "17O", "quadrupole_coupling_size_MHz": 5.81, "highest_NQR_line_MHz": 1.71}}}, "structure": {"cell": {"a": 5.282, "b": 9.397, "c": 7.062, "beta": 118.5}, "sites": [["Ag", "4g", 0, 0.3217, 0], ["Cu", "2c", 0, 0, 0.5], ["Pt", "4h", 0, 0.3361, 0.5], ["O", "4i", 0.2324, 0, 0.3466], ["O", "8j", 0.275, 0.1743, 0.6639]], "relaxed_in": "r²SCAN+U (U = 3 eV on Cu)", "starting_structure": "a calculated one from the Alexandria database"}, "ground_state": {"method": "r²SCAN+U", "program": "dft", "energy_above_hull_meV_per_atom": 12, "magnetic_order": "antiferromagnetic"}, "notes_on_the_results": {"notes": ["In 10²¹ V/m², Vzz comes out as −0.4 (asymmetry 0.83) at Pt. That isn't given as a value, since it's what is left of large parts that cancel, on which our codes have disagreed.", "By Löwdin's projections, Cu's d orbitals hold 9.27 electrons, and dxy + dx²−y² − (dxz + dyz)/2 − dz² is +0.67, with z along the axis of Vzz. These counts move charge from anions to cations, so they compare only between sites with like neighbours, and to about 0.03 electron. A positive imbalance makes Vzz more positive, but uneven p orbitals, which aren't counted, often outweigh it.", "Where the asymmetry is near 1, Vzz's sign and axis say little.", "The remaining notes are on the crystal's structure and ground state.", "The crystal's relaxation moved far from the starting structure.", "The electrons with a U may settle in several states, and this is the lowest that a search found in this cell."]}, "run_times": {"this_property": ["r²SCAN+U single point with electric field gradients (22 atoms, 120 k-points, spin-polarised): 45 s on 16 vCPUs (AMD EPYC).", "r²SCAN+U single point (22 atoms, 120 k-points, spin-polarised): 44 s on 16 vCPUs (AMD EPYC).", "Together these used 24 vCPU-minutes."]}}